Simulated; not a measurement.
{"formula": "Hf3N4", "space_group": "C2/m", "property": "surface energy and band edges", "of": {"face": "(0 0 1)", "termination": "N, with Hf at 0.36 Å beneath it as cut"}, "method": {"name": "r²SCAN on a slab, with HSE06 for the band edges that are marked so", "program": "dft", "known_error": "In our tests on ten faces, ionisation energies were on average 0.4 eV off in HSE06 and 0.8 in r²SCAN, and up to 1.1 and 1.7 too low (MgO), and seven faces' affinities 0.3 and 0.4 eV off on average, and up to 0.9 and 1.2; the surface energy is untested."}, "notes": ["The cut breaks 11.8 Hf–N (2.10 Å) bonds per nm², for the two new faces together.", "The slab is bare and stoichiometric. A learned potential (PET-OMat) chose its cut and starting positions, from which r²SCAN relaxed it, with its middle held. A reconstruction may have been missed.", "The values leave out spin–orbit coupling.", "The remaining notes are on the crystal's structure and ground state.", "The gap in r²SCAN is typically 20 to 30% too narrow, by our tests."], "structure": {"cell": {"a": 10.579, "b": 3.201, "c": 5.631, "beta": 105.48}, "sites": [["Hf", "2a", 0, 0, 0], ["Hf", "4i", 0.2272, 0, 0.7262], ["N", "4i", 0.1547, 0, 0.3401], ["N", "4i", 0.3799, 0, 0.1098]], "relaxed_in": "r²SCAN", "starting_structure": "a calculated one from the Open Quantum Materials Database", "slab": {"atoms": 28, "thickness_A": 21.7, "surface_cell": {"a": 3.2, "b": 5.53, "gamma": 106.8}}}, "values": {"surface_energy_J_per_m2": 1.47, "ionisation_energy_eV": 5.35, "electron_affinity_eV": 4.06, "ionisation_energy_hse06_eV": 5.77, "electron_affinity_hse06_eV": 3.89, "gap_at_face_eV": 1.3, "tensile_surface_stress_averaged_over_directions_N_per_m": -0.7, "outer_atoms_move_out_from_slab_middle_A": {"N": -0.04}}, "ground_state": {"method": "r²SCAN", "program": "dft", "energy_above_hull_meV_per_atom": 0, "magnetic_order": "none"}, "run_times": {"this_property": ["The learned potential PET-OMat, first guess at the structure, which DFT may not use (7 atoms): 9 s on 4 vCPUs (AMD EPYC).", "The learned potential PET-OMat, screening and relaxations of candidate slabs, 3 runs (at most 128 atoms): from 31 s (1 face) to 2.4 min (13 faces) on 16 vCPUs (AMD EPYC), summing to 3.6 min.", "r²SCAN relaxation in a fixed cell, 6 runs (cell with vacuum): from 13 s (21 atoms, 15 k-points, 6 steps) to 28 s (42 atoms, 10 k-points, 5 steps) on 16 vCPUs (AMD EPYC), summing to 2.0 min.", "r²SCAN single point, 7 runs: from 8 s (7 atoms, 168 k-points) to 40 s (28 atoms, 21 k-points, cell with vacuum) on 4 vCPUs (AMD EPYC), summing to 2.2 min.", "r²SCAN single point, 5 runs (cell with vacuum): from 13 s (42 atoms, 6 k-points) to 35 s (56 atoms, 16 k-points) on 16 vCPUs (AMD EPYC), summing to 1.9 min.", "r²SCAN single point with band energies, 3 runs (cell with vacuum): from 31 s (28 atoms, 28 k-points, bands at 53 k-points) to 83 s (56 atoms, 16 k-points, bands at 29 k-points) on 16 vCPUs (AMD EPYC), summing to 2.6 min.", "r²SCAN single point with band energies, 2 runs (7 atoms, bands at 1 k-point): 6 s (80 k-points) and 8 s (196 k-points) on 4 vCPUs (AMD EPYC).", "HSE06 single point with band energies (7 atoms, 196 k-points, bands at 4 k-points): 19 s on 16 vCPUs (AMD EPYC).", "HSE06 single point, 3 runs (cell with vacuum): from 47 s (21 atoms, 16 k-points) to 83 s (42 atoms, 6 k-points) on 16 vCPUs (AMD EPYC), summing to 3.1 min.", "Together these used 3.8 vCPU-hours.", "These runs were for 3 cuts of its faces together."]}}